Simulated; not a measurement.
{"formula": "Ca2Bi4Ti5O18", "space_group": "Aea2", "property": "Bader charges", "method": {"name": "r²SCAN, with Bader's analysis of the density", "program": "our DFT code", "known_error": "In our tests on over 100 crystals, our DFT code's and VASP's mean charges of an element differed by 0.01 e in the median, and by about 0.3 e at most, in perchlorates, where our DFT code's match a calculation with all the electrons."}, "notes": ["Sites are numbered by element in the order of the structure's list, and are given only where an element's atoms differ by 0.05 e or more.", "A Bader charge is not an oxidation state: in a salt it's usually smaller, and in an alloy it also counts how the atoms share the space.", "Our own script averages the atoms' charges, and gives any maximum of the density on a bond between two like atoms of a non-metal or metalloid to those atoms.", "The values leave out spin–orbit coupling.", "The remaining notes are on the crystal's structure and ground state.", "With spin–orbit coupling a gap in r²SCAN is usually too narrow, so it needn't be nearer the real one than the gap without."], "caution": "The crystal's structure or ground state is in some doubt; see the notes after the results.", "values": {"mean_charges_e": {"Ca": 1.61, "Bi": 1.99, "Ti": 2.32, "O": -1.26}, "charges_of_unlike_sites_e": {"O1": -1.29, "O2": -1.17, "O3": -1.31, "O4": -1.27, "O5": -1.28, "O6": -1.25, "O7": -1.31, "O8": -1.23, "O9": -1.27}, "mean_basin_volumes_Å3": {"Ca": 11.4, "Bi": 17.9, "Ti": 7.0, "O": 12.8}}, "structure": {"cell": {"a": 5.425, "b": 48.418, "c": 5.462}, "sites": [["Ca", "8b", 0.0095, 0.0397, 0], ["Bi", "8b", 0.0057, 0.1246, 0.0318], ["Bi", "8b", 0.0225, 0.2763, 0.5539], ["Ti", "4a", 0, 0, 0.4841], ["Ti", "8b", 0.0011, 0.3334, 0.9841], ["Ti", "8b", 0.0055, 0.4221, 0.9835], ["O", "8b", 0.0637, 0.1181, 0.4372], ["O", "8b", 0.0564, 0.2976, 0.9746], ["O", "8b", 0.0813, 0.4608, 0.9418], ["O", "8b", 0.2044, 0.4163, 0.6589], ["O", "8b", 0.2134, 0.0717, 0.735], ["O", "8b", 0.2179, 0.1629, 0.1855], ["O", "8b", 0.2455, 0.007, 0.7143], ["O", "8b", 0.2394, 0.25, 0.2769], ["O", "8b", 0.2361, 0.3453, 0.2291]], "relaxed_in": "r²SCAN", "starting_structure": "a calculated one from the Materials Project"}, "ground_state": {"method": "r²SCAN", "program": "our DFT code", "energy_above_hull_meV_per_atom": 3, "magnetic_order": "none"}, "notes_on_the_results": {"notes": ["The remaining notes are on the crystal's structure and ground state.", "The ground state's band edges weren't searched for again with spin–orbit coupling, so its gap with that may be too wide.", "Without spin–orbit coupling, a wide gap in r²SCAN of an oxide of Bi is typically within about 10% of the measured edge of absorption."]}, "run_times": {"this_property": ["Our DFT code, r²SCAN single point with Bader charges (58 atoms, 56 k-points): 58 s on 16 vCPUs (AMD EPYC)."]}}